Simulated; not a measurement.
{"formula": "Ca2Ir5SnSi2", "space_group": "P4/mbm", "property": "plasma frequency and Fermi velocity", "method": {"name": "r²SCAN", "program": "The DFT code and BoltzTraP2 26.3.1", "known_error": "In our tests on 28 metals, its plasma frequencies missed the measured ones by 13% in the median and were mostly too high, most of all in the magnets Fe and FeSn, at 1.7 and 2.6 times the measured."}, "notes": ["BoltzTraP2 interpolated the bands from 1098 irreducible k-points. The sums over the Fermi surface are at 300 K, without spin–orbit coupling. The plasma frequency is Drude's, unscreened. All electrons are taken to have one mean free path λ, which isn't calculated. Correlations that make electrons heavier are left out."], "values": {"plasma_frequency_eV": 3.58, "rms_fermi_velocity_1e5_m_per_s": 5.89, "resistivity_times_mean_free_path_1e-16_ohm_m2": 23.8, "lowest_plasma_frequency_eV": 2.43, "highest_plasma_frequency_eV": 5.18, "resistivity_times_mean_free_path_along_best_axis_1e-16_ohm_m2": 12.4, "resistivity_times_mean_free_path_along_worst_axis_1e-16_ohm_m2": 43.9}, "structure": {"cell": {"a": 9.785, "c": 3.465}, "sites": [["Ca", "4g", 0.1751, 0.6751, 0], ["Ir", "2c", 0, 0.5, 0.5], ["Ir", "8j", 0.0691, 0.2163, 0.5], ["Sn", "2a", 0, 0, 0], ["Si", "4g", 0.3769, 0.8769, 0]], "relaxed_in": "r²SCAN", "starting_structure": "a calculated one from the Alexandria database"}, "ground_state": {"method": "r²SCAN", "program": "dft", "energy_above_hull_meV_per_atom": 85, "magnetic_order": "none"}, "notes_on_the_results": {"notes": ["The plasma frequency is 2.43 eV in the ab plane and 5.18 along c, with a root mean square of 3.58. On their own k-mesh, these sums have 0.24 states per eV and atom at the Fermi level.", "The resistivity times λ is 43.9 × 10⁻¹⁶ Ω m² in the ab plane and 12.4 along c, with a harmonic mean of 23.8."]}, "run_times": {"this_property": ["r²SCAN single point with band energies, 10 runs (20 atoms, 126 k-points): from 18 s (bands at 36 k-points) to 82 s (bands at 549 k-points) on 16 vCPUs, summing to 8.6 min.", "BoltzTraP2, band interpolation and Boltzmann transport, 5 runs (20 atoms): from 3 s (10 bands, 36 irreducible k-points) to 15 s (11 bands, 1,098 irreducible k-points) on 4 vCPUs (AMD EPYC), summing to 30 s.", "Together these used 2.3 vCPU-hours."]}}